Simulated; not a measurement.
{"material": "amorphous Ta₂O₅", "defect": "interstitial H", "method": "These results are calculated by density functional theory, in the hybrid HSE06 unless a key names another functional. The film is modelled by 6 periodic cells, with no surface, which were chosen from 8 for a low energy and a wide gap. First the learned potential PET-MAD-S 1.6 quenched them from the melt at about 70 K/ps, with springs to keep hot anions from pairing. r²SCAN then aged each by keeping whichever of over 100 local disturbances lowered it, and r²SCAN+rVV10 relaxed it to zero stress. Plain r²SCAN then relaxed its atoms once more. Each site is a random hollow of a cell. The film only relaxes about the defect, and isn't melted or annealed with it, so an impurity that was there during growth may be bonded otherwise. The search can move the defect by a bond or more, and to another place at each charge. Our plane-wave PAW DFT code relaxed each charge at fixed volume and spin, first in r²SCAN (500 eV) from distorted starts and from the neighbouring charges' structures, and then in HSE06 (450 eV) from the best of those, at Γ. Spin–orbit coupling and zero-point motion are left out. Charged cells have Kumagai and Oba's correction, and vertical levels that of Gake et al., both in our own code, with the film's dielectric constants from perturbation theory in r²SCAN, at Γ in one to three of its cells.", "known_error": "In our tests, mostly on vacancies, H and main-group guests in oxides and nitrides, a site's thermodynamic level in HSE06 moved by 0.05 eV in VASP at the same structures (root mean square), by 0.2 in a cell four times as large, and by 0.2 with 60% more starts, which moved a mean of six sites by 0.1. Most hardly moved, and a few by 1 eV or more. Those starts moved HSE06's vertical levels by 0.4 eV, and formation energies in both HSE06 and r²SCAN by 0.2, apart from two sites in Si₃N₄. Where we compared them, HSE06's gaps of such cells lay from about 1.5 eV under measured ones (SiO₂ and AlN) to about 1 over (Nb₂O₅), so whether a level near an edge is in a real film's gap isn't settled.", "check_against_measurements": "In HSE06, eleven vertical levels in amorphous oxides were 0.9 eV from measured absorption, photoemission and detrapping energies (root mean square), which misses our bar of 0.6, though an absorption also has the attraction that these leave out. The error in a change was 1.2 eV, against 2.1 for predicting none. HSE06's thermodynamic levels in two silicate glasses failed against redox potentials in melts: under 80% of pairs were in order, and changes were worse than predicting none. A melt compensates each charge and these cells don't, and the errors follow the defect's charge, by about 1 eV for each unit.", "definitions": "A level is the Fermi level at which two relaxed charges are equal in energy, whatever barrier lies between them. A vertical level keeps the atoms of its first charge, and has no attraction between electron and hole. Each method's edges are its own highest filled and lowest empty levels of the same cell with nothing added. They can be tail states, and they and the film's own traps can lie on the miscoordinated atoms that a fast quench leaves. U is the level at which a charge gains an electron less that at which it loses one. It is given only at sites where every carrier is on or beside the defect, so its mean needn't be the difference of the mean levels. A carrier counts as spread if under about half of it lies in a sphere of 15 atoms' volume. So small a cell can't hold a shallow, hydrogen-like state. A state with no unpaired electron is spin-restricted. Each method has its own state of each charge, which is the lowest that it found, except that one with a spread carrier has to be 0.7 eV lower to count, and one with a carrier trapped elsewhere 0.5 eV. Charges that weren't tried can be lower, as the film itself can trap further carriers. A bond is any contact within 0.45 Å of the covalent radii's sum that no third atom bridges at over 80°. Formation energies have the Fermi level at the method's own valence edge, and exchange atoms with H₂ molecules. They leave out what the glass itself gained, where undoing the defect shows a gain. An atom's spin or share is that in its Voronoi cell.", "charges_tried": ["+1", "0", "−1"], "site": "10 of 12", "place_angstrom": [2.84, 11.11, 3.19], "the_host_cells_atoms_by_number_of_bonds_in_r2scan": {"O": {"2": 60, "3": 15}, "Ta": {"4": 1, "5": 14, "6": 14, "7": 1}}, "structure_before_relaxing_made_from_the_r2scan_host": {"lattice_angstrom": [[11.385, -0.149, 0.019], [-0.15, 11.592, -0.033], [0.018, -0.032, 11.585]], "positions_angstrom": {"O1": [10.08, 2.67, 7.03], "O2": [6.6, 0.81, 3.03], "O3": [1.36, 6.99, 7.25], "O4": [3.78, 0.42, 7.86], "O5": [0.48, 7.33, 9.8], "O6": [8.26, 4.22, 11.68], "O7": [0.49, 2.14, 9.58], "O8": [6.89, 9.37, 9.47], "O9": [7.6, 3.61, 7.08], "O10": [2.51, 10.36, 0.51], "O11": [4.69, 9.65, 7.81], "O12": [7.02, 8.35, 1.96], "O13": [11.04, 9.82, 5.12], "O14": [7.84, -1.3, 3.63], "O15": [6.18, 9.3, 5.57], "O16": [6.3, 3.47, 1.63], "O17": [4.39, 12.11, 4.33], "O18": [3.3, 6.65, 11.03], "O19": [7.62, 5.57, 5.23], "O20": [2.9, 8.93, 9.8], "O21": [3.16, 3.26, 3.51], "O22": [10.96, 4.2, 2.57], "O23": [5.86, 11.61, 6.14], "O24": [5.0, 9.76, 3.15], "O25": [5.49, 5.91, 6.39], "O26": [0.71, 3.21, 4.6], "O27": [2.99, 5.38, 8.45], "O28": [10.39, 6.23, 0.28], "O29": [1.05, 8.03, 0.74], "O30": [7.23, 1.32, 10.94], "O31": [9.91, 0.61, 10.91], "O32": [1.83, 5.92, 3.08], "O33": [3.13, 7.97, 2.15], "O34": [2.7, 1.44, 5.53], "O35": [10.83, 11.57, 8.2], "O36": [8.93, 3.02, 9.53], "O37": [5.44, 6.15, 1.56], "O38": [9.92, 4.56, 5.12], "O39": [10.57, 9.06, 7.38], "O40": [4.81, 8.71, 12.05], "O41": [4.74, -0.13, -0.85], "O42": [8.76, 2.34, 4.22], "O43": [1.4, 4.73, 10.34], "O44": [5.26, 4.44, 10.68], "O45": [5.44, 7.28, 4.06], "O46": [7.19, 8.03, 7.38], "O47": [10.53, 6.99, 5.65], "O48": [8.61, 5.39, 2.57], "O49": [8.7, 2.24, 1.59], "O50": [7.46, 10.57, 0.38], "O51": [10.63, 3.26, 0.09], "O52": [1.69, 3.47, 1.33], "O53": [5.51, 6.9, 9.08], "O54": [4.97, 2.94, 6.67], "O55": [10.93, 4.89, 8.23], "O56": [8.29, 5.77, 8.56], "O57": [1.56, 8.15, 4.63], "O58": [6.59, 11.63, 8.61], "O59": [1.82, 9.71, 7.11], "O60": [1.99, 11.42, 9.68], "O61": [3.05, 2.33, 10.8], "O62": [9.18, 7.98, 10.01], "O63": [1.12, 0.97, 0.16], "O64": [9.67, 8.7, 1.1], "O65": [7.14, 6.5, 11.04], "O66": [0.72, 9.73, 2.76], "O67": [3.63, 1.03, 1.75], "O68": [6.24, 3.42, 4.28], "O69": [1.26, 0.86, 3.19], "O70": [10.63, 0.6, 5.22], "O71": [8.32, 10.63, 6.8], "O72": [10.82, 6.96, 3.08], "O73": [11.19, 9.85, 10.6], "O74": [8.25, 7.74, 4.51], "O75": [9.77, 11.05, 2.4], "Ta76": [10.14, 10.75, 6.67], "Ta77": [4.39, 1.2, 6.33], "Ta78": [9.17, 4.08, 8.09], "Ta79": [6.02, 10.81, 4.24], "Ta80": [3.07, 0.58, 0.01], "Ta81": [1.41, 4.15, 3.03], "Ta82": [7.3, 2.46, 2.95], "Ta83": [11.18, 10.98, 3.55], "Ta84": [1.27, 3.03, 11.06], "Ta85": [6.26, 4.25, 5.96], "Ta86": [4.24, 5.78, 9.75], "Ta87": [8.92, 2.14, 11.29], "Ta88": [6.42, 4.98, 0.48], "Ta89": [9.8, 4.78, 1.17], "Ta90": [3.02, 1.44, 3.56], "Ta91": [6.43, 11.18, 10.41], "Ta92": [1.08, 5.91, 8.8], "Ta93": [5.16, 7.96, 2.25], "Ta94": [10.33, 2.7, 5.2], "Ta95": [8.29, 9.75, 1.81], "Ta96": [1.19, 7.81, 2.8], "Ta97": [0.49, 8.29, 6.22], "Ta98": [10.72, 8.1, 11.14], "Ta99": [2.96, 10.22, 8.42], "Ta100": [6.54, 9.98, 7.49], "Ta101": [7.51, 7.32, 9.38], "Ta102": [2.94, 8.55, 11.71], "Ta103": [0.22, 0.26, 10.04], "Ta104": [6.63, 7.31, 5.51], "Ta105": [9.4, 6.22, 4.26], "H106": [2.84, 11.11, 3.19]}}, "gap_in_hse06_ev": 5.05, "gap_in_r2scan_ev": 3.94, "levels": [{"charges": "+1/0", "above_valence_edge_in_hse06_ev": 4.53, "below_conduction_edge_in_hse06_ev": 0.52, "above_valence_edge_in_r2scan_ev": 3.7, "notes_on_hse06": ["Here the spin changes on the atoms beside the H, and hardly on the H itself."]}, {"charges": "0/−1", "above_valence_edge_in_hse06_ev": 3.41, "below_conduction_edge_in_hse06_ev": 1.65, "above_valence_edge_in_r2scan_ev": 2.57, "notes_on_hse06": ["Here the spin changes on the atoms beside the H, and hardly on the H itself."]}, {"charges": "+1/−1", "above_valence_edge_in_hse06_ev": 3.97, "below_conduction_edge_in_hse06_ev": 1.08, "above_valence_edge_in_r2scan_ev": 3.13}], "vertical_levels": [{"from_charge": "0", "to_charge": "+1", "above_valence_edge_in_hse06_ev": 3.25, "below_conduction_edge_in_hse06_ev": 1.8}, {"from_charge": "−1", "to_charge": "0", "above_valence_edge_in_hse06_ev": 0.23, "below_conduction_edge_in_hse06_ev": 4.82}], "u_by_charge_in_hse06_ev": {"0": -1.13}, "states_in_hse06": [{"charge": "+1", "unpaired_electrons": 0, "carriers": "on or beside the defect", "lowest_of_the_charges_tried_at_fermi_levels": "below 3.97 eV", "formation_energy_in_hse06_ev": -3.85, "formation_energy_in_r2scan_ev": -3.02, "correction_included_in_hse06_ev": 0.09, "bonds_of_the_added_H": "O at 0.97 Å", "unpaired_electrons_tried_in_either_method": [0], "starts": {"HSE06": 1, "r²SCAN": 30}, "largest_force_ev_per_angstrom": 0.04, "relaxed_positions_of_atoms_that_moved_over_0.15_angstrom": {"O2": [6.37, 0.91, 3.2], "O17": [4.14, 11.92, 4.44], "O49": [8.57, 2.06, 1.59], "Ta80": [3.06, 0.56, -0.14], "Ta90": [3.1, 1.35, 3.36], "H106": [1.88, 13.9, 5.64]}}, {"charge": "0", "unpaired_electrons": 1, "carriers": "on or beside the defect", "formation_energy_in_hse06_ev": 0.69, "formation_energy_in_r2scan_ev": 0.67, "bonds_of_the_added_H": "O at 0.97 Å", "atoms_with_most_spin": [{"atom": "Ta90", "spin": 0.48, "from_the_added_atom_angstrom": 2.7, "bonds": "O at 1.87, O at 1.95, O at 1.95, O at 2.00, O at 2.23, O at 2.42 Å"}, {"atom": "Ta77", "spin": 0.12, "from_the_added_atom_angstrom": 2.8, "bonds": "O at 1.81, O at 1.89, O at 1.96, O at 1.99, O at 2.06 Å"}], "unpaired_electrons_tried_in_either_method": [1], "starts": {"HSE06": 1, "r²SCAN": 25}, "largest_force_ev_per_angstrom": 0.035, "relaxed_positions_of_atoms_that_moved_over_0.15_angstrom": {"O1": [9.93, 2.68, 6.96], "O2": [5.77, 1.15, 3.42], "O6": [8.28, 4.15, 11.88], "O12": [7.04, 8.5, 2.01], "O13": [11.27, 9.9, 5.19], "O14": [7.58, -0.79, 3.37], "O17": [3.9, 11.49, 4.69], "O19": [7.69, 5.69, 5.37], "O23": [5.89, 11.75, 6.11], "O34": [2.58, 1.57, 5.55], "O49": [8.34, 1.87, 1.59], "O51": [10.55, 3.18, 0.22], "O54": [4.96, 2.97, 6.52], "O67": [3.71, 1.04, 1.59], "O68": [6.37, 3.72, 4.23], "O69": [1.49, 0.78, 3.26], "O75": [9.85, 10.96, 2.53], "Ta79": [5.82, 10.82, 4.27], "Ta82": [7.08, 2.42, 2.99], "Ta83": [11.36, 10.98, 3.57], "Ta90": [3.36, 1.31, 3.48], "H106": [1.8, 13.9, 5.54]}}, {"charge": "−1", "unpaired_electrons": 0, "lowest_of_the_charges_tried_at_fermi_levels": "above 3.97 eV", "formation_energy_in_hse06_ev": 4.09, "formation_energy_in_r2scan_ev": 3.24, "correction_included_in_hse06_ev": 0.07, "bonds_of_the_added_H": "Ta at 1.92, Ta at 2.01 Å", "unpaired_electrons_tried_in_either_method": [0], "starts": {"HSE06": 1, "r²SCAN": 23}, "largest_force_ev_per_angstrom": 0.017, "relaxed_positions_of_atoms_that_moved_over_0.15_angstrom": {"O2": [6.43, 0.88, 3.16], "O17": [4.21, 11.94, 4.43], "O21": [3.01, 3.09, 3.49], "O26": [0.67, 3.31, 4.71], "O34": [2.7, 1.63, 5.6], "O49": [8.58, 2.07, 1.57], "O52": [1.68, 3.66, 1.26], "O67": [3.5, 0.9, 1.85], "O69": [0.95, 1.19, 2.99], "O75": [9.8, 10.94, 2.51], "Ta90": [2.77, 1.23, 3.65], "H106": [1.79, 11.24, 4.32]}}]}